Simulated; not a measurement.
{"formula": "MnFeIrSi", "space_group": "F-43m", "property": "plasma frequency and Fermi velocity", "method": {"name": "r²SCAN", "program": "The DFT code and BoltzTraP2 26.3.1", "known_error": "In our tests on 28 metals, its plasma frequencies missed the measured ones by 13% in the median and were mostly too high, most of all in the magnets Fe and FeSn, at 1.7 and 2.6 times the measured."}, "notes": ["BoltzTraP2 interpolated the bands from 213 irreducible k-points. The sums over the Fermi surface are at 300 K, without spin–orbit coupling, averaged over magnetic domains. The plasma frequency is Drude's, unscreened. All electrons are taken to have one mean free path λ, which isn't calculated. Correlations that make electrons heavier are left out.", "These are the figures of the magnetic order that is given, and can change much with that order.", "The remaining notes are on the crystal's structure and ground state.", "r²SCAN puts the magnetic metals Cr, Fe and Co too low in energy beside many of their compounds, so one that has been made can seem unstable, most of all where that element is among its competing phases.", "r²SCAN can give a metal moments that are too large, or that the real one lacks, and can choose the wrong order."], "caution": "The crystal's structure or ground state is in some doubt; see the notes after the results.", "values": {"plasma_frequency_eV": 3.42, "rms_fermi_velocity_1e5_m_per_s": 3.62, "resistivity_times_mean_free_path_1e-16_ohm_m2": 16.0}, "structure": {"cell": {"a": 5.826}, "sites": [["Mn", "4a", 0, 0, 0], ["Fe", "4c", 0.25, 0.25, 0.25], ["Ir", "4d", 0.75, 0.75, 0.75], ["Si", "4b", 0.5, 0.5, 0.5]], "relaxed_in": "r²SCAN", "starting_structure": "a calculated one from the Open Quantum Materials Database"}, "ground_state": {"method": "r²SCAN", "program": "dft", "energy_above_hull_meV_per_atom": 128, "magnetic_order": "antiferromagnetic"}, "notes_on_the_results": {"notes": ["On their own k-mesh, these sums have 0.42 states per eV and atom at the Fermi level.", "The remaining notes are on the crystal's structure and ground state.", "In its magnetic order, a distortion strains the crystal by up to 0.7% and shifts atoms by up to 0.04 Å, which is averaged out in the structure that is given."]}, "run_times": {"this_property": ["r²SCAN single point with band energies, 3 runs (8 atoms, 864 k-points, spin-polarised): from 10 s (bands at 98 k-points) to 24 s (bands at 320 k-points) on 16 vCPUs (AMD EPYC), summing to 52 s.", "BoltzTraP2, band interpolation and Boltzmann transport, 2 runs (8 atoms, 10 bands): 5 s (98 irreducible k-points) and 5 s (213 irreducible k-points) on 4 vCPUs (AMD EPYC).", "Together these used 15 vCPU-minutes."]}}